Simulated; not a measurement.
{"formula": "Nb5In", "space_group": "P4/mmm", "property": "electric field gradients and quadrupole couplings", "method": {"name": "r²SCAN", "program": "dft", "known_error": "In our tests on 74 crystals, 83 quadrupole couplings of various elements lay typically 10% from the measured ones, and within 25% four times in five, though small ones can be far off."}, "notes": ["The gradients are for atoms at rest. Vzz is the tensor's principal value of largest size. A coupling is the size of eQVzz/h, for the isotope's tabulated quadrupole moment Q (Stone, IAEA, INDC(NDS)-0833, 2021). A site's number counts its element's sites in the structure's order.", "Spin–orbit coupling is left out, which can move the gradients at and beside In. In our tests it moved some heavy elements' by next to nothing, and Bi's in Bi₂Se₃ by over half."], "caution": "Some of these results are doubtful; see the notes after them.", "values": {"sites": {"Nb1": {"Vzz_1e21_V_per_m2": -0.56, "asymmetry": 0.0, "isotope": "93Nb", "quadrupole_coupling_size_MHz": 4.32, "highest_NQR_line_MHz": 0.72}, "Nb2": {"Vzz_1e21_V_per_m2": 1.81, "asymmetry": 0.0, "isotope": "93Nb", "quadrupole_coupling_size_MHz": 14.0, "highest_NQR_line_MHz": 2.33}, "Nb3": {"Vzz_1e21_V_per_m2": 2.2, "asymmetry": 0.0, "isotope": "93Nb", "quadrupole_coupling_size_MHz": 17.0, "highest_NQR_line_MHz": 2.84}, "In": {"Vzz_1e21_V_per_m2": -5.68, "asymmetry": 0.0, "Vzz_axis": "along c (towards a neighbouring Nb)", "isotope": "115In", "quadrupole_coupling_size_MHz": 106, "highest_NQR_line_MHz": 17.7}}}, "structure": {"cell": {"a": 3.416, "c": 9.558}, "sites": [["Nb", "1a", 0, 0, 0], ["Nb", "2g", 0, 0, 0.3218], ["Nb", "2h", 0.5, 0.5, 0.1696], ["In", "1d", 0.5, 0.5, 0.5]], "relaxed_in": "r²SCAN", "starting_structure": "a calculated one from the Alexandria database"}, "ground_state": {"method": "r²SCAN", "program": "dft", "energy_above_hull_meV_per_atom": 15, "magnetic_order": "none"}, "notes_on_the_results": {"notes": ["By Löwdin's projections, In's p orbital along the axis of Vzz holds 0.86 electrons, and the two across it 0.78 each on average. These counts move charge from anions to cations, so they compare only between sites with like neighbours, and to about 0.03 electron. In our tests an imbalance of under 0.2 electron followed the gradient poorly.", "At Nb1, Nb2 and Nb3, a coarser mesh of k-points may change the gradient by up to a quarter, or by 0.04 × 10²¹ V/m² where it is small."]}, "run_times": {"this_property": ["r²SCAN single point with electric field gradients (6 atoms, 3,468 k-points): 8 s on 16 vCPUs (AMD EPYC).", "r²SCAN single point with electric field gradients (6 atoms, 1,690 k-points): 15 s on 4 vCPUs (AMD EPYC).", "r²SCAN single point (6 atoms, 768 k-points): 14 s on 4 vCPUs (AMD EPYC).", "Together these used 4.1 vCPU-minutes."]}}